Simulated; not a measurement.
{"material": "amorphous SiO₂/largely crystalline HfO₂ with an oxide layer of 50% Ga and 50% Sr", "family": "dipole layers between amorphous silica and largely crystalline hafnia", "design": {"dopant": "Sr", "codopant": "Ga", "share": 50}, "added_cations_1e14_per_cm2": {"Ga": 3.63, "Sr": 3.63}, "method": "Learned potentials made this structure. NEP89 quenched the two films, and PET-MAD relaxed them, and then, with every mass set to 25 u, melted the middle of the stack at 5000 K, held it at 3200 K for 4.5 ps, cooled it to 1400 K in 9 ps and then to 100 K, and relaxed it. r²SCAN at 500 eV (PAW, Γ point, dipole correction) then relaxed it for up to 12 steps, towards 0.12 eV/Å. Atoms tagged 0 stayed where the potentials put them, and those tagged 2 moved as one body. The undoped stacks' and crystalline oxides' values were calculated beforehand in the DFT code, with the same PAW files. A threshold shift is the vacuum step of a blank, which is the same stack with a layer of HfO₂, less this stack's.", "check_against_measurements": "This method missed its check: for six elements, differences between mean shifts were 0.32 V off, where 0.25 was allowed and predicting no change gives 0.44. That supports a large change's direction, and not its size. The other quantities are unchecked. No measured shift was compared for Ga. Measured with Sr alone, in other stacks: the most negative of five caps of unknown dose (Kirsch et al., Applied Physics Letters, 2008), whose shifts were 0.25 to 0.6 V in size (Sivasubramani et al., VLSI Symposium 2007).", "limits": "There is no silicon channel, gate metal or fixed charge, and the layer was put at the interface by hand. The potentials have no explicit long-range electrostatics. PET-MAD's energies favour large dipoles more than r²SCAN's do, so it probably exaggerates differences between layers. The slab's free faces can set its gap. The melt's height is fixed by an assumed volume for each oxide, which the added thickness mostly repeats.", "note": "This is one small glass. Its step scatters from glass to glass by 0.6 to 1.2 V, depending on the layer, so only the mean of many is a prediction. A state's shares are as the DFT code divides it among the atoms, and another division would give other shares.", "zero_of_the_shifts": "The blank only adds HfO₂ to HfO₂, which should shift nothing, yet its vacuum step lies 0.26 ± 0.05 V from that of the stack with no layer, for an unknown cause. So the zero of these shifts is unsure by about that much, and those from the blank were mostly more negative than the measured ones.", "threshold_shift_of_all_cells_V": {"mean": -0.615, "standard_error": 0.08, "cells": 128, "mean_from_the_stack_with_no_layer": -0.35}, "r2SCAN": {"vacuum_step_hafnia_less_silica_eV": -1.882, "slab_gap_eV": 3.147, "highest_filled_state_shares": {"O": 0.94, "Si": 0.0, "Hf": 0.01, "Ga": 0.03, "Sr": 0.02}, "lowest_empty_state_shares": {"O": 0.41, "Si": 0.0, "Hf": 0.58, "Ga": 0.01, "Sr": 0.0}, "threshold_shift_V": 0.998, "largest_force_left_eV_per_angstrom": 0.077, "dopants": {"Ga": {"effective_coordination_number": 4.05, "oxygen_bond_angstrom": 1.883, "share_of_its_oxygens_on_Si": 0.29, "share_of_its_oxygens_on_Hf": 0.57}, "Sr": {"effective_coordination_number": 4.35, "oxygen_bond_angstrom": 2.496, "share_of_its_oxygens_on_Si": 0.56, "share_of_its_oxygens_on_Hf": 0.38}}, "Si_O_Si_bridges": 44, "oxygens_on_one_Si": 9, "O_O_bonds": 0}, "structure_from_the_learned_potentials": {"cell_angstrom": [10.5, 10.5, 29.0], "elements": "O Si O O O O Si O O O Si O O Si O O Si Si Si O O Si O O O Si Si O Si O O O Si O O Si Si O O Si O Si O Si O O O O Si Si O O Si O O Si O O Si O O O O O O O Si O O O Si O O O Hf O O O O O Hf O O Hf O O Hf O O O Hf O O O Hf O O O Hf O Hf O O O O O O O O O O O Hf O O Hf Hf Hf O O Hf O O Hf Hf Hf Hf Hf Hf Hf O O O Hf Hf Hf O O O O O O Hf O O Ga O Ga O Ga O Sr O O Sr Sr O O O O Sr Ga", "tags": "010010001011001101110100101100110100100110001000000100100001011101101111112212221112112212212112212111222112122222112122222121222111111121111212111111111111111111", "positions_angstrom": [[7.891, 5.193, 6.486], [9.575, 2.03, 12.194], [6.822, 0.282, 8.216], [1.609, 0.13, 8.167], [2.999, 0.552, 12.046], [0.536, 1.276, 6.045], [8.693, 3.921, 7.15], [8.406, 7.182, 8.188], [3.765, 8.645, 12.119], [0.491, 7.145, 8.08], [8.937, 4.621, 10.283], [7.963, 1.531, 9.909], [2.058, 3.404, 5.536], [9.74, 7.282, 9.126], [9.756, 6.083, 10.279], [7.433, 9.475, 10.05], [4.563, 2.6, 8.425], [2.477, 7.576, 11.83], [3.799, 3.844, 10.925], [7.45, 5.041, 10.769], [5.439, 8.671, 7.919], [8.913, 0.072, 10.016], [3.94, 5.146, 5.398], [1.858, 6.798, 5.807], [3.049, 4.877, 9.943], [4.308, 0.776, 6.096], [6.04, 5.744, 11.065], [1.064, 7.969, 12.398], [6.03, 9.64, 9.07], [7.02, 7.79, 6.013], [9.134, 8.39, 14.927], [5.367, 0.028, 12.899], [7.302, 1.797, 8.482], [9.764, 8.768, 9.873], [4.41, 7.724, 5.652], [0.564, 7.515, 6.484], [8.084, 8.474, 16.124], [9.622, 7.086, 5.856], [4.414, 2.258, 5.348], [2.054, 1.835, 11.894], [0.681, 1.913, 12.703], [1.221, 1.483, 8.969], [6.127, 2.892, 8.523], [3.434, 6.524, 6.134], [5.074, 4.53, 11.653], [3.928, 3.719, 7.47], [5.436, 10.142, 5.739], [4.317, 1.161, 7.688], [8.194, 6.815, 6.607], [3.628, 3.622, 5.881], [8.135, 2.38, 7.198], [6.236, 6.956, 12.112], [0.884, 2.815, 6.466], [3.536, 6.479, 7.743], [10.16, 0.934, 9.222], [1.424, 10.497, 6.545], [8.848, 4.271, 8.711], [2.868, 0.084, 5.808], [5.616, 8.594, 6.303], [9.563, 3.407, 11.182], [0.703, 9.109, 6.226], [7.151, 9.872, 16.203], [2.934, 3.214, 12.184], [4.869, 10.051, 10.186], [10.112, 3.799, 6.377], [4.15, 2.58, 9.979], [3.612, 6.303, 9.356], [1.507, 2.741, 7.982], [5.208, 6.317, 9.768], [9.354, 0.428, 11.604], [4.333, 10.139, 11.736], [2.703, 7.356, 10.205], [2.991, 3.382, 16.492], [5.11, 6.128, 18.001], [10.179, 0.638, 22.123], [8.432, 10.022, 21.836], [10.152, 0.919, 20.007], [6.68, 9.7, 23.648], [8.43, 7.299, 21.644], [8.427, 2.049, 21.637], [6.754, 4.748, 18.464], [3.187, 0.858, 19.931], [2.986, 3.38, 19.385], [4.929, 8.553, 23.225], [10.211, 6.214, 20.096], [8.478, 0.614, 18.088], [1.428, 8.554, 23.229], [1.428, 4.776, 21.839], [10.199, 8.671, 19.833], [4.928, 10.023, 21.834], [8.428, 3.3, 23.223], [6.708, 3.435, 19.967], [8.429, 4.774, 21.836], [6.794, 8.638, 19.439], [8.554, 7.326, 19.51], [3.18, 2.007, 23.592], [3.183, 7.259, 23.601], [5.079, 3.639, 17.973], [6.679, 5.888, 22.128], [5.24, 5.967, 14.573], [10.244, 10.005, 18.422], [10.275, 3.311, 18.978], [4.926, 4.775, 21.837], [6.676, 7.26, 23.596], [6.678, 2.008, 23.59], [3.274, 6.131, 19.887], [4.876, 0.963, 18.004], [4.925, 7.3, 21.641], [3.172, 8.635, 19.661], [4.926, 2.049, 21.636], [10.175, 2.006, 23.595], [1.428, 10.024, 21.836], [3.178, 0.638, 22.122], [1.425, 7.302, 21.646], [1.389, 8.726, 17.823], [8.404, 2.21, 19.405], [8.43, 8.552, 23.227], [3.264, 4.916, 17.886], [3.177, 9.7, 23.649], [1.425, 2.051, 21.639], [4.927, 3.3, 23.222], [10.18, 9.699, 23.652], [10.176, 7.257, 23.605], [1.436, 7.302, 19.515], [10.178, 5.89, 22.13], [1.397, 2.18, 19.55], [1.427, 3.302, 23.225], [6.68, 0.637, 22.121], [3.177, 5.89, 22.129], [5.034, 7.154, 16.116], [8.551, 5.751, 18.24], [1.342, 5.743, 18.185], [6.693, 6.184, 20.014], [6.554, 10.152, 18.181], [4.923, 7.524, 19.531], [4.888, 2.337, 19.556], [6.678, 4.448, 23.65], [8.949, 8.515, 17.593], [3.177, 6.222, 16.292], [6.623, 0.917, 19.88], [3.386, 0.154, 16.072], [10.178, 4.447, 23.652], [3.08, 10.029, 18.154], [3.177, 4.448, 23.652], [4.744, 8.57, 14.693], [4.833, 7.266, 13.248], [4.837, 8.815, 17.752], [4.821, 10.439, 14.688], [5.368, 1.68, 15.202], [4.052, 1.911, 16.447], [10.359, 4.962, 16.01], [9.234, 8.448, 12.343], [1.751, 1.965, 10.348], [1.367, 0.8, 18.057], [3.391, 4.502, 14.313], [7.799, 1.961, 15.505], [3.178, 6.4, 12.759], [8.648, 2.226, 13.439], [7.895, 3.229, 17.71], [7.029, 7.273, 16.334], [0.749, 7.082, 15.735], [10.136, 4.773, 17.753]]}, "structure_after_r2SCAN": {"cell_angstrom": [10.5, 10.5, 29.0], "elements": "O Si O O O O Si O O O Si O O Si O O Si Si Si O O Si O O O Si Si O Si O O O Si O O Si Si O O Si O Si O Si O O O O Si Si O O Si O O Si O O Si O O O O O O O Si O O O Si O O O Hf O O O O O Hf O O Hf O O Hf O O O Hf O O O Hf O O O Hf O Hf O O O O O O O O O O O Hf O O Hf Hf Hf O O Hf O O Hf Hf Hf Hf Hf Hf Hf O O O Hf Hf Hf O O O O O O Hf O O Ga O Ga O Ga O Sr O O Sr Sr O O O O Sr Ga", "tags": "010010001011001101110100101100110100100110001000000100100001011101101111112212221112112212212112212111222112122222112122222121222111111121111212111111111111111111", "positions_angstrom": [[7.891, 5.193, 6.486], [9.661, 2.034, 12.115], [6.822, 0.282, 8.216], [1.609, 0.13, 8.167], [3.061, 0.549, 12.039], [0.536, 1.276, 6.045], [8.693, 3.921, 7.15], [8.406, 7.182, 8.188], [3.996, 8.718, 12.23], [0.491, 7.145, 8.08], [9.026, 4.581, 10.271], [7.968, 1.552, 9.914], [2.058, 3.404, 5.536], [9.74, 7.282, 9.126], [9.771, 6.08, 10.279], [7.44, 9.496, 10.043], [4.563, 2.6, 8.425], [2.836, 7.544, 11.92], [3.826, 3.829, 10.92], [7.534, 4.851, 10.824], [5.439, 8.671, 7.919], [8.892, 0.086, 10.023], [3.94, 5.146, 5.398], [1.858, 6.798, 5.807], [3.052, 4.865, 9.962], [4.308, 0.776, 6.096], [6.152, 5.641, 10.932], [1.388, 7.822, 12.471], [6.03, 9.64, 9.07], [7.02, 7.79, 6.013], [9.962, 8.312, 14.799], [5.541, 0.229, 12.717], [7.302, 1.797, 8.482], [9.783, 8.748, 9.885], [4.41, 7.724, 5.652], [0.564, 7.515, 6.484], [8.959, 8.388, 16.028], [9.622, 7.086, 5.856], [4.414, 2.258, 5.348], [2.111, 1.83, 11.893], [0.737, 1.845, 12.701], [1.221, 1.483, 8.969], [6.127, 2.892, 8.523], [3.434, 6.524, 6.134], [5.115, 4.529, 11.64], [3.928, 3.719, 7.47], [5.436, 10.142, 5.739], [4.317, 1.161, 7.688], [8.194, 6.815, 6.607], [3.628, 3.622, 5.881], [8.135, 2.38, 7.198], [6.363, 7.001, 11.762], [0.884, 2.815, 6.466], [3.536, 6.479, 7.743], [10.158, 0.925, 9.223], [1.424, 10.497, 6.545], [8.848, 4.271, 8.711], [2.868, 0.084, 5.808], [5.616, 8.594, 6.303], [9.757, 3.379, 11.088], [0.703, 9.109, 6.226], [8.049, 9.786, 16.096], [2.993, 3.211, 12.201], [4.849, 10.063, 10.135], [10.112, 3.799, 6.377], [4.178, 2.567, 9.987], [3.737, 6.22, 9.319], [1.507, 2.741, 7.982], [5.351, 6.023, 9.554], [9.391, 0.414, 11.596], [4.429, 10.216, 11.702], [3.071, 7.333, 10.308], [3.849, 3.365, 16.384], [6.031, 6.088, 17.828], [11.123, 0.614, 21.949], [9.375, 9.998, 21.662], [11.084, 0.898, 19.84], [7.623, 9.676, 23.474], [9.374, 7.274, 21.47], [9.371, 2.025, 21.463], [7.684, 4.718, 18.272], [4.115, 0.823, 19.764], [3.943, 3.337, 19.237], [5.872, 8.529, 23.051], [11.14, 6.184, 19.924], [9.398, 0.573, 17.925], [2.372, 8.53, 23.055], [2.372, 4.752, 21.665], [11.116, 8.643, 19.684], [5.872, 9.999, 21.66], [9.372, 3.276, 23.049], [7.64, 3.42, 19.789], [9.373, 4.75, 21.663], [7.7, 8.598, 19.303], [9.483, 7.275, 19.339], [4.124, 1.983, 23.418], [4.127, 7.235, 23.427], [6.014, 3.58, 17.764], [7.622, 5.863, 21.954], [6.014, 6.047, 14.352], [11.16, 9.965, 18.27], [11.209, 3.287, 18.787], [5.87, 4.751, 21.663], [7.619, 7.235, 23.422], [7.622, 1.984, 23.416], [4.216, 6.093, 19.724], [5.809, 0.931, 17.856], [5.869, 7.276, 21.467], [4.103, 8.591, 19.517], [5.87, 2.025, 21.463], [11.119, 1.982, 23.422], [2.372, 10.0, 21.662], [4.122, 0.614, 21.948], [2.369, 7.278, 21.472], [2.305, 8.699, 17.697], [9.343, 2.184, 19.228], [9.374, 8.528, 23.053], [4.184, 4.908, 17.739], [4.121, 9.676, 23.475], [2.369, 2.027, 21.465], [5.871, 3.276, 23.048], [11.124, 9.675, 23.478], [11.12, 7.233, 23.431], [2.359, 7.276, 19.338], [11.122, 5.866, 21.956], [2.322, 2.168, 19.376], [2.371, 3.278, 23.051], [7.624, 0.613, 21.947], [4.121, 5.866, 21.955], [5.906, 7.17, 15.961], [9.501, 5.692, 18.071], [2.282, 5.664, 18.081], [7.633, 6.142, 19.832], [7.466, 10.102, 18.052], [5.848, 7.481, 19.361], [5.829, 2.316, 19.396], [7.622, 4.424, 23.476], [9.827, 8.457, 17.478], [4.083, 6.215, 16.167], [7.561, 0.891, 19.721], [4.171, 0.191, 15.982], [11.122, 4.423, 23.479], [3.966, 9.996, 18.022], [4.12, 4.424, 23.478], [5.559, 8.639, 14.563], [5.288, 7.346, 13.176], [5.741, 8.784, 17.595], [5.42, 10.506, 14.531], [6.173, 1.649, 15.07], [4.954, 1.93, 16.388], [11.321, 4.951, 15.811], [9.604, 8.402, 12.315], [1.785, 1.949, 10.346], [2.27, 0.775, 17.913], [4.268, 4.401, 14.179], [8.594, 1.848, 15.478], [3.555, 6.471, 12.963], [8.714, 2.35, 13.308], [8.807, 3.177, 17.545], [7.908, 7.176, 16.212], [1.624, 6.995, 15.108], [11.111, 4.775, 17.552]]}, "run_times": ["melt and quench of 2 cells with the learned potential PET-MAD, 64 runs (162 atoms): 2,303 to 5,479 s each on 4 vCPUs (AMD EPYC, Intel Xeon).", "r²SCAN relaxation, 128 runs (162 atoms): 106 to 926 s each on 16 vCPUs (AMD EPYC, Intel Xeon).", "HSE06 single point, 4 runs (162 atoms): 407 to 569 s each on 16 vCPUs (AMD EPYC)."]}